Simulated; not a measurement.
{"title": "On NiCl₂(10-14) with one added NiCl₂ unit, one Ni atom takes 1 TMEDA", "sort": "ligand addition", "process": "A model of a step in thermal atomic layer etching. Materials and reagents are varied systematically, so this pair needn't be a known or workable etch.", "surface": "NiCl₂(10-14) with one added NiCl₂ unit. The reacting atom is the added Ni. As prepared it has 4 Cl as neighbours, of which 1 Cl is terminal. But the starting surface here is a rebuilt form that a search found, 0.07 eV below the prepared one in r²SCAN+rVV10, in which the Ni atom has moved 2.9 Å and has 4 Cl as neighbours.", "notation": "Each energy is that of its equation's right side less the left, so it's negative where energy is released. What isn't in square brackets is a gas. TMEDA is tetramethylethylenediamine.", "series": [{"series": "On chlorides, heavier halides and chlorinated surfaces, a metal atom takes 1 TMEDA", "what_changes": "the surface", "here": "NiCl₂(10-14) with one added NiCl₂ unit"}, {"series": "On NiCl₂(10-14) with one added NiCl₂ unit, one Ni atom takes 1 of a neutral base", "what_changes": "the ligand", "here": "TMEDA"}], "method": {"slab": "The slab was cut from the crystal, at r²SCAN+rVV10's lattice, as a stoichiometric and nonpolar one whose ending the learned potential PET-MAD chose. Both its sides were relaxed in r²SCAN+rVV10 before its lowest atoms were held. One formula unit was then put on top, in the lowest place that the potential found, as a model of a rough surface. Its ions start in high spin, all parallel. The searches for lower electronic states keep that order, and no Hubbard U is used. For this record DFT relaxed all but the 18 held atoms of the slab's 75 (Ni₂₅Cl₅₀), in a periodic cell of 12.48 by 12.48 Å at 112° (1.44 nm²) that is 30 Å high.", "dft": "Plane-wave PAW DFT in our DFT code, with a cutoff of 570 eV (around which the plane waves fade out), the Γ point alone, Gaussian smearing of 0.02 eV and a dipole correction. Each gas is one molecule in a box, at the same cutoff. Structures were converged on r²SCAN+rVV10's own forces, to 0.03 eV/Å unless a doubt says otherwise, by our optimiser, in which a learned potential only chooses the next point. Each energy is then a single point with a search for lower electronic states, magnetic ones included. The values in HSE06-D3(BJ), rev-vdW-DF2, RPBE and ωB97M-V are such single points on r²SCAN+rVV10's structures, and not those methods' own minima or saddles. RPBE has no dispersion term, so can put a state that dispersion binds, as it does a large adsorbed molecule, far too high.", "search": "Each changed surface was searched with the potential PET-MAD-S 1.6, learned from r²SCAN without spin, with D3(BJ) added, in 144 to 480 relaxations from random starts, short hot dynamics, ligands placed anew and hops of anions. That potential was shown Mg in place of Ni, and Zn for the reacting atom. The lowest forms were then annealed and ranked again by a second learned potential, for further starts. Only forms in which every ligand is whole and bonded to the reacting atom, and no other metal atom has moved by over 1.6 Å, were counted. Those counts include a deeper search, from new starts and with more moves of anions, for the surface without its Ni atom and 2 Cl. For the surface with 1 TMEDA on its Ni atom, DFT also relaxed a form that was found from another start. The vacancy was also searched without the limit on moves, which gained 0.1 eV at most. More starts were then made from these states' forms and their relatives' (with other ligands, or more or fewer, on this slab or a like one), and most were first relaxed and ranked with a second learned potential. Such a start led DFT to the given form of [the starting surface]. This record's counts and times leave out that ranking, and the starts that weren't kept. Molecules' shapes and spins were searched with the learned potential OrbMol-v2. DFT relaxed the lowest one or few of each, and its own lowest is given. A lower form may exist.", "crystal": "The bulk crystal is NiCl₂ in the space group R-3m, relaxed in r²SCAN+rVV10, with a 7×7×7 mesh of k-points. It starts as a ferromagnet, and its largest moment in μB ends at 1.7 in HSE06-D3(BJ), 1.5 in RPBE, 1.4 in rev-vdW-DF2, 1.6 in r²SCAN+rVV10 and 1.7 in ωB97M-V."}, "known_errors": ["This sort of step hasn't been checked against measurements on surfaces.", "A search with twice the effort and another seed led DFT to a form of one of the changed surfaces over 0.1 eV lower in 11 of 46 repeated cases (by up to 1.33 eV). Those repeats were made without any deeper search. On halides, slabs with 1.5 to 2.1 times the atoms changed 12 cases' energies by 0.076 eV on average (2.1% of their mean size), and by at most 0.22. VASP, on the same structures and where it found the same total moments, changed 26 cases' energies by 0.035 eV on average (1.3% of their mean size), and by at most 0.18. A finer k-mesh changed 24 cases' energies by 0.007 eV on average (0.2% of their mean size), and by at most 0.08.", "With two or more ligands on the atom, one search alone can miss a far lower form. ", "Molecules and crystals passed our check of the changes between like cases, against measured or tabulated enthalpies, which include the vibrations that these energies lack. r²SCAN+rVV10's mean errors, with their shares of the enthalpies' mean size, were 0.17 eV (5%) for 19 sublimations of halides, 0.10 eV (9%) for 13 gaseous dimers and adducts, 0.31 eV (33%) for 9 gas reactions that each exchange two to four F for Cl (half of it from InF₃ alone) and 0.33 eV (35%) for 4 reactions that form gaseous acetylacetonates. In the first two groups its values mostly lie above the enthalpies. On r²SCAN+rVV10's structures the four shares were 4, 8, 50 and 52% in HSE06-D3(BJ); 11, 10, 39 and 46% in rev-vdW-DF2; 43, 42, 41 and 53% in RPBE; 4, 5, 35 and 24% in ωB97M-V.", "Energies are electronic ones, extrapolated to no smearing, with no zero-point, thermal or entropy terms and no spin–orbit coupling. They hold for this slab and coverage, and the slab's size wasn't varied for this case.", "These are differences between minima. No barrier was calculated, nor any decomposition of the ligands, and each gas is the one written molecule, though some would condense or form larger ones."], "values": [{"quantity": "energy to take up the last ligand", "definition": "[the starting surface] + TMEDA → [the surface with 1 TMEDA on its Ni atom]", "eV": {"r²SCAN+rVV10": -2.9, "HSE06-D3(BJ)": -2.76, "rev-vdW-DF2": -2.64, "RPBE": -1.33, "ωB97M-V": -2.99}, "agreement": "The 4 methods with dispersion agree on the sign, and span 0.35 eV, or 12% of r²SCAN+rVV10's value. RPBE, without dispersion, has the same sign as r²SCAN+rVV10."}, {"quantity": "energy for the atom to leave with its ligands", "definition": "[the surface with 1 TMEDA on its Ni atom] → [the surface without its Ni atom and 2 Cl] + NiCl₂(TMEDA)", "eV": {"r²SCAN+rVV10": 1.95, "HSE06-D3(BJ)": 1.82, "rev-vdW-DF2": 1.7, "RPBE": 0.19, "ωB97M-V": 1.99}, "agreement": "The 4 methods with dispersion agree on the sign, and span 0.29 eV, or 15% of r²SCAN+rVV10's value. RPBE, without dispersion, has the same sign as r²SCAN+rVV10."}, {"quantity": "energy for the atom to leave as its plain halide", "definition": "[the starting surface] → [the surface without its Ni atom and 2 Cl] + NiCl₂", "eV": {"r²SCAN+rVV10": 1.54, "HSE06-D3(BJ)": 1.44, "rev-vdW-DF2": 1.03, "ωB97M-V": 1.49}}, {"quantity": "energy of the whole removal from this site", "definition": "[the starting surface] + TMEDA → [the surface without its Ni atom and 2 Cl] + NiCl₂(TMEDA)", "eV": {"r²SCAN+rVV10": -0.95, "HSE06-D3(BJ)": -0.93, "rev-vdW-DF2": -0.94, "RPBE": -1.14, "ωB97M-V": -1.01}, "agreement": "The 4 methods with dispersion agree on the sign, and span 0.08 eV, or 8% of r²SCAN+rVV10's value. RPBE, without dispersion, has the same sign as r²SCAN+rVV10."}, {"quantity": "energy of the whole removal from the bulk crystal", "definition": "[one Ni atom's share of the bulk crystal] + TMEDA → NiCl₂(TMEDA)", "eV": {"r²SCAN+rVV10": 0.12, "HSE06-D3(BJ)": 0.19, "rev-vdW-DF2": 0.06, "RPBE": -0.39, "ωB97M-V": 0.12}, "agreement": "The 4 methods with dispersion agree on the sign, and span 0.13 eV, or 108% of r²SCAN+rVV10's value. RPBE, without dispersion, has the opposite sign to r²SCAN+rVV10."}], "notes": ["With 1 TMEDA, the Ni atom has moved 6.8 Å from its place in the rebuilt surface.", "In rev-vdW-DF2 a slab has next to no gap where r²SCAN+rVV10 gives it one, so those values are less sure.", "RPBE's values are less sure, since the program warned of the starting surface (lower energy magnetic state)."], "states": {"about": "All of these are r²SCAN+rVV10's, unless a key names another method. An atom's number is its place in the cell, and a bonded neighbour is any atom within about 1.3 times the sum of the covalent radii. Atoms' moments are Hirshfeld's. A slab's gap and edges are those of the whole thin slab at its k-points, surface states and underside included, so they aren't the material's own. Where a molecule has no bound empty level, its LUMO is a state of its box. The dipole is the whole cell's, and is positive where its positive end is on top. Numbers differ from state to state. Positions are those of the reacting atom, its ligands and their bonded neighbours, or of the atoms around a vacancy, with the vacuum along +z.", "each": [{"state": "the starting surface", "formula": "Ni₂₅Cl₅₀", "other_starts_relaxed_by_dft_lie_higher_by_eV": [0.07], "bonded_neighbours_Å": {"Ni73": "Cl74 2.17, Cl75 2.17, Cl66 2.31, Cl57 2.39"}, "bonds_that_tie_it_to_the_surface_Å": {"Ni73": [2.17, 2.17, 2.31, 2.39]}, "bader_charges_e": {"Ni73": 1.08}, "moments_muB": {"cell": 50.0, "Ni73": 1.66, "sizes on the other Ni": "1.59 to 1.62"}, "gap_eV": {"r²SCAN+rVV10": 1.29, "HSE06-D3(BJ)": 3.14}, "band_edges_from_the_vacuum_eV": {"r²SCAN+rVV10": {"highest_filled": -6.88, "lowest_empty": -5.59}, "HSE06-D3(BJ)": {"highest_filled": -7.68, "lowest_empty": -4.53}}, "dipole_e_Å": -0.1, "positions_Å": "Cl57 4.58 16.04 13.82; Cl66 2.78 13.38 14.08; Ni73 3.72 14.78 15.66; Cl74 5.49 13.60 16.13; Cl75 1.97 15.98 16.12"}, {"state": "the surface with 1 TMEDA on its Ni atom", "formula": "Ni₂₅C₆H₁₆N₂Cl₅₀", "other_starts_relaxed_by_dft_lie_higher_by_eV": [0.48, 0.48, 0.63, 0.73, 1.18], "bonded_neighbours_Å": {"Ni73": "N76 2.07, N81 2.12, Cl58 2.26, Cl75 2.28, Cl64 2.49"}, "bonds_that_tie_it_to_the_surface_Å": {"Ni73": [2.26, 2.28, 2.49]}, "ligands'_bonds_to_metal_atoms_Å": ["TMEDA: N76–Ni73 2.07, N81–Ni73 2.12"], "rise_from_its_starting_place_Å": 0.76, "bader_charges_e": {"Ni73": 1.11, "N76": -1.04, "N81": -1.04, "sum over the ligands": 0.29}, "moments_muB": {"cell": 50.0, "Ni73": 1.6, "sizes on the other Ni": "1.59 to 1.62"}, "gap_eV": {"r²SCAN+rVV10": 1.6, "HSE06-D3(BJ)": 3.47}, "band_edges_from_the_vacuum_eV": {"r²SCAN+rVV10": {"highest_filled": -4.83, "lowest_empty": -3.23}, "HSE06-D3(BJ)": {"highest_filled": -5.65, "lowest_empty": -2.18}}, "dipole_e_Å": 1.54, "positions_Å": "Cl58 4.29 6.10 16.10; Cl64 1.75 5.59 13.99; Ni73 2.06 6.02 16.42; Cl75 0.99 8.01 16.10; N76 0.58 4.65 16.89; C77 -0.70 4.96 16.21; C78 1.07 3.33 16.46; C79 0.39 4.67 18.37; C80 0.84 5.99 18.95; N81 2.22 6.27 18.52; C82 2.62 7.63 18.91; C83 3.18 5.32 19.10; H84 -0.55 4.99 15.14; H85 -1.44 4.18 16.44; H86 -1.07 5.93 16.54; H87 1.21 3.33 15.38; H88 0.36 2.54 16.72; H89 2.03 3.12 16.93; H90 0.96 3.85 18.80; H91 -0.66 4.49 18.61; H92 0.77 5.97 20.04; H93 0.22 6.80 18.57; H94 3.59 7.86 18.47; H95 1.89 8.35 18.54; H96 2.69 7.71 20.01; H97 3.09 5.31 20.19; H98 3.03 4.32 18.71; H99 4.19 5.63 18.82"}, {"state": "TMEDA", "formula": "C₆H₁₆N₂", "bader_charges_e": {"N6": -1.03}}, {"state": "the surface without its Ni atom and 2 Cl", "formula": "Ni₂₄Cl₄₈", "other_starts_relaxed_by_dft_lie_higher_by_eV": [0.0], "bonded_neighbours_Å": {"Cl57": "Ni16 2.41, Ni22 2.41, Ni23 2.41", "Cl65": "Ni22 2.30, Ni23 2.30", "Ni22": "Cl64 2.30, Cl65 2.30, Cl46 2.32, Cl55 2.41, Cl57 2.41", "Ni23": "Cl60 2.30, Cl65 2.30, Cl48 2.32, Cl72 2.41, Cl57 2.41", "Cl72": "Ni19 2.41, Ni23 2.41, Ni24 2.41", "Ni24": "Cl60 2.30, Cl61 2.30, Cl58 2.32, Cl72 2.41, Cl59 2.41", "Ni19": "Cl53 2.38, Cl50 2.39, Cl51 2.39, Cl58 2.39, Cl48 2.39, Cl72 2.41"}, "moments_muB": {"cell": 48.0, "sizes on the other Ni": "1.59 to 1.62"}, "gap_eV": {"r²SCAN+rVV10": 1.77, "HSE06-D3(BJ)": 3.66}, "dipole_e_Å": -0.01, "positions_Å": "Ni19 12.09 2.51 11.15; Ni22 6.80 3.92 13.48; Ni23 9.66 1.99 13.48; Ni24 12.52 0.06 13.48; Cl57 9.17 4.35 13.55; Cl65 7.41 1.73 13.86; Cl72 12.03 2.42 13.55"}, {"state": "NiCl₂(TMEDA)", "formula": "NiC₆H₁₆N₂Cl₂", "other_starts_relaxed_by_dft_lie_higher_by_eV": [0.55], "bonded_neighbours_Å": {"Ni1": "N9 2.07, N4 2.07, Cl3 2.19, Cl2 2.19"}, "bader_charges_e": {"Ni1": 1.08, "Cl2": -0.69, "Cl3": -0.69, "N4": -1.04, "N9": -1.04}, "moments_muB": {"molecule": 2.0, "Ni1": 1.63}, "homo_lumo_gap_eV": {"r²SCAN+rVV10": 2.33, "HSE06-D3(BJ)": 4.36}, "positions_Å": "Ni1 7.78 9.79 9.81; Cl2 6.06 8.75 8.94; Cl3 8.22 11.63 10.92; N4 9.24 9.70 8.34; C5 10.16 10.85 8.40; C6 8.66 9.62 6.99; C7 9.95 8.44 8.67; C8 10.13 8.31 10.17; N9 8.82 8.32 10.84; C10 8.17 7.00 10.74; C11 8.99 8.65 12.27; H12 10.61 10.93 9.39; H13 9.60 11.76 8.21; H14 10.95 10.73 7.64; H15 7.95 8.80 6.95; H16 9.45 9.49 6.24; H17 8.12 10.55 6.78; H18 9.34 7.62 8.29; H19 10.92 8.41 8.16; H20 10.68 7.39 10.40; H21 10.70 9.15 10.55; H22 7.18 7.06 11.20; H23 8.77 6.24 11.25; H24 8.02 6.73 9.70; H25 8.01 8.68 12.74; H26 9.44 9.64 12.36; H27 9.61 7.90 12.77"}, {"state": "NiCl₂", "formula": "NiCl₂", "bonded_neighbours_Å": {"Ni1": "Cl3 2.04, Cl2 2.04"}, "bader_charges_e": {"Ni1": 0.99, "Cl3": -0.49}, "moments_muB": {"molecule": 2.0, "Ni1": 1.55, "Cl2": 0.22, "Cl3": 0.22}}]}, "run_times": ["r²SCAN+rVV10 relaxation in our DFT code, with the learned potential PET-MAD choosing the steps, 11 runs (72 to 99 atoms): 136 to 792 s each on 16 vCPUs (AMD EPYC, Intel Xeon, Intel Xeon 6975P-C).", "r²SCAN+rVV10 single point in our DFT code, with a search for lower electronic states, 11 runs (72 to 99 atoms): 109 to 458 s each on 16 vCPUs (AMD EPYC, AMD EPYC 9755, AMD EPYC 9R45, Intel Xeon, Intel Xeon 6975P-C).", "search for low forms with the learned potential PET-MAD and D3(BJ), 5 runs (72 to 99 atoms): 688 to 1,167 s each on 16 vCPUs (AMD EPYC, Intel Xeon).", "search for low forms with the learned potential PET-MAD and D3(BJ) (75 atoms): 799 s on 32 vCPUs (AMD EPYC).", "rev-vdW-DF2 single point in our DFT code, with a search for lower electronic states, 3 runs (72 to 99 atoms): 93 to 357 s each on 16 vCPUs (AMD EPYC, AMD EPYC 9755).", "RPBE single point in our DFT code, with a search for lower electronic states, 3 runs (72 to 99 atoms): 63 to 123 s each on 16 vCPUs (AMD EPYC, AMD EPYC 9755, Intel Xeon 6975P-C).", "HSE06-D3(BJ) single point in our DFT code, with a search for lower electronic states, 2 runs (75 to 99 atoms): 23 to 30 s each on one H100.", "ωB97M-V single point in our DFT code, with a search for lower electronic states, 2 runs (75 to 99 atoms): 65 to 78 s each on one H100.", "anneals by molecular dynamics, and relaxations with a learned potential, and not DFT, 3 runs (72 to 99 atoms): 84 to 115 s each on one shared H100.", "search for a molecule's low forms with the learned potential OrbMol-v2, 3 runs (3 to 27 atoms): 17 to 119 s each on 8 vCPUs (AMD EPYC).", "r²SCAN+rVV10 relaxation of a molecule in our DFT code, with the learned potential OrbMol-v2 choosing the steps, 4 runs (3 to 27 atoms): 31 to 252 s each on 16 vCPUs (AMD EPYC).", "r²SCAN+rVV10 single point of a molecule in our DFT code, with a search for lower electronic states, 2 runs (3 to 24 atoms): 62 to 88 s each on 8 vCPUs (AMD EPYC).", "rev-vdW-DF2 single point of a molecule in our DFT code, with a search for lower electronic states, 2 runs (3 to 24 atoms): 32 to 54 s each on 8 vCPUs (AMD EPYC).", "RPBE single point of a molecule in our DFT code, with a search for lower electronic states, 2 runs (3 to 24 atoms): 18 to 25 s each on 8 vCPUs (AMD EPYC).", "HSE06-D3(BJ) single point of a molecule in our DFT code, with a search for lower electronic states, 3 runs (3 to 27 atoms): 13 to 25 s each on one H200.", "ωB97M-V single point of a molecule in our DFT code, with a search for lower electronic states, 3 runs (3 to 27 atoms): 22 to 42 s each on one H200.", "HSE06-D3(BJ) single point in our DFT code, with a search for lower electronic states (72 atoms): 20 s on one H200.", "ωB97M-V single point in our DFT code, with a search for lower electronic states (72 atoms): 67 s on one H200.", "r²SCAN+rVV10 single point of a molecule in our DFT code, with a search for lower electronic states, 2 runs (27 atoms): 166 to 415 s each on 16 vCPUs (AMD EPYC).", "rev-vdW-DF2 single point of a molecule in our DFT code, with a search for lower electronic states (27 atoms): 91 s on 16 vCPUs (AMD EPYC).", "RPBE single point of a molecule in our DFT code, with a search for lower electronic states (27 atoms): 61 s on 16 vCPUs (AMD EPYC).", "r²SCAN+rVV10 single point of the bulk crystal in our DFT code, with a search for lower electronic states (3 atoms): 4 s on 16 vCPUs (AMD EPYC).", "rev-vdW-DF2 single point of the bulk crystal in our DFT code, with a search for lower electronic states (3 atoms): 5 s on 16 vCPUs (AMD EPYC).", "RPBE single point of the bulk crystal in our DFT code, with a search for lower electronic states (3 atoms): 4 s on 16 vCPUs (AMD EPYC).", "HSE06-D3(BJ) single point of the bulk crystal in our DFT code, with a search for lower electronic states (3 atoms): 46 s on 16 vCPUs (AMD EPYC).", "ωB97M-V single point of the bulk crystal in our DFT code, with a search for lower electronic states (3 atoms): 14 s on one H200."]}